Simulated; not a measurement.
{"formula": "Ba5Sr2Zn", "space_group": "Pbam", "property": "orbital make-up of the electronic states", "method": {"name": "r²SCAN, with Löwdin's projections of the states", "program": "our DFT code", "known_error": "In our tests on 61 crystals, our DFT code and VASP agreed within 0.05 eV on a centre and 1 point on a share nine times in ten, but another choice of orbitals often changes a share by 10 to 60% of itself, and typically moves a centre by 0.1 eV, or by 0.3 for an early metal's d and 0.7 for a metal's p."}, "notes": ["Our DFT code projects the states on free atoms' orbitals, made orthogonal by Löwdin's method, and our own script averages over energy, so counts and shares are approximate.", "A shell's centre is the mean energy of the middle 80% of its filled states, over all its element's atoms, and its marks are the means around their 10% and 90% points. Its count includes its share of the bonds, so a formally empty shell has one too.", "In our tests against measurement (in arXiv:1505.05245 and arXiv:2007.11150), r²SCAN put the d states of Zn and Cd 1.6 to 3.2 eV too high.", "Energies are from the Fermi level, and states are counted down to −17 eV. A shell may have gaps between its marks, so its centre is a mean and needn't be a level. Weight in a distant band can pull a mark far out, and the centre too.", "Densities of states are of both spins, and are converged to about 5%, except beside narrow peaks and in dips. Those at the Fermi level are averaged over about 0.1 eV, so beside a steep edge they take in its tail.", "The rest of the states lies in shells that aren't named, such as most elements' outer s, or in no orbital, as between the atoms. Most metals' empty p shells aren't projected on, so their neighbours' counts and shares take in part of that weight.", "The empty d shells of Ba and Sr are projected on for the shares, and not for the counts.", "The d shells of Ba and Sr are wide enough to take in part of the neighbours' states, so their weight at the Fermi level can be too high.", "These states are calculated without spin–orbit coupling, which would split Ba 5p.", "The remaining notes are on the crystal's structure and ground state.", "r²SCAN can give a metal moments that are too large, or that the real one lacks, and can choose the wrong order."], "caution": "The crystal's structure or ground state is in some doubt; see the notes after the results.", "structure": {"cell": {"a": 10.561, "b": 19.533, "c": 4.292}, "sites": [["Ba", "2a", 0, 0, 0], ["Ba", "4g", 0.0035, 0.2218, 0], ["Ba", "4h", 0.1865, 0.3979, 0.5], ["Sr", "4h", 0.1828, 0.6017, 0.5], ["Zn", "2c", 0, 0.5, 0]], "relaxed_in": "r²SCAN", "starting_structure": "a calculated one from the Alexandria database"}, "values": {"filled_shells": {"Ba 5p": {"electrons_per_atom": 6.0, "centre_eV": -14.66, "lower_mark_eV": -14.9, "upper_mark_eV": -14.4}, "Zn 3d": {"electrons_per_atom": 10.0, "centre_eV": -7.12, "lower_mark_eV": -7.2, "upper_mark_eV": -7.1}}, "states_at_the_fermi_level_per_eV_per_atom": 0.71, "mean_states_per_eV_per_atom_in_ranges_from_the_fermi_level": {"−1.5 to 0 eV": 0.94, "−0.3 to 0 eV": 0.86, "0 to 0.3 eV": 1.12, "0 to 1.5 eV": 1.53}, "shares_at_the_fermi_level_percent": {"Ba 5d": 62, "Sr 4d": 19, "the rest": 19}, "states_at_the_fermi_level_per_eV_per_atom_of_its_element": {"Ba 5d": 0.7, "Sr 4d": 0.54, "Zn 3d": 0.005}}, "ground_state": {"method": "r²SCAN", "program": "our DFT code", "energy_above_hull_meV_per_atom": 40, "magnetic_order": "ferrimagnetic", "kind_of_order_is_decided_in_this_method": false}, "notes_on_the_results": {"notes": ["Within 1.5 eV of the Fermi level the density of states, per eV and atom and averaged over about 0.1 eV, is highest (1.77) at the upper end of that range. Within 1.5 eV of the Fermi level it is lowest (0.59) at the lower end of that range.", "The remaining notes are on the crystal's structure and ground state.", "The magnetic order is undecided, since a rougher run with opposed spins, which are slight within the atomic spheres, ended near or below parallel spins and wasn't followed up.", "A distortion to a lower symmetry shifts atoms by up to 0.06 Å, which is averaged out in the structure that is given."]}, "run_times": {"this_property": ["Our DFT code, r²SCAN single point with density of states, with its SCF unconverged, 2 runs (32 atoms, 96 k-points, 315-point k-mesh for the density of states, spin-polarised): 76 to 90 min each on 16 vCPUs (Intel Xeon).", "Our DFT code, r²SCAN single point with density of states, 2 runs (32 atoms, 96 k-points, 315-point k-mesh for the density of states, spin-polarised): 66 to 83 min each on 32 vCPUs (Intel Xeon).", "Together these used 124 vCPU-hours.", "Of these, the runs added for the analysis of the shells (methods run: r²SCAN) used 68 vCPU-hours.", "Of these, the runs added for the analysis of the Fermi level (methods run: r²SCAN) used 56 vCPU-hours.", "A calculation may also rest on runs that weren't added for it."]}}